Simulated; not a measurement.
{"material": "amorphous Zr₇₂Al₂₈ oxide", "family": "amorphous high-κ oxides", "design": {"base": "Zr", "second": "Al", "second_percent": 28, "third": null, "third_percent": 0, "fourth": null, "fourth_percent": 0, "nitrogen": 0}, "nominal_atomic_percent": {"Al": 9.79, "O": 65.03, "Zr": 25.17}, "method": "The learned potential PET-MAD-S 1.6 cooled 6 melts of about 102 atoms (starting temperature 3600 to 4000 K) at 79 to 87 K/ps, with its pressure corrected to DFT's, to 45% of their starting temperature, and then to 300 K in a few ps. r²SCAN+rVV10 then relaxed each glass's atoms and volume at 0 K. Springs kept the hot anions from pairing. So fast a quench leaves more disorder than a real glass has, and the composition may really crystallise or unmix. VASP then calculated the cells in r²SCAN+rVV10 at one k-point, without spin. A cell counts as relaxed if no force is over 0.15 eV/Å. A learned potential proposes how the ions follow a strain or a field, and directions in which it slides are pinned. That can leave one cell's modulus a fifth too high. The moduli are Voigt's averages, an upper bound. Neighbours are counted within 1.32 times the cation's usual distance to its three nearest anions, and their means are over the cations. The mean bond length averages each kind of bond's median. The formation energy is from the elements' crystals and molecules, whose runs had their own cutoff and k-meshes, with no correction. The electrons' responses are plain r²SCAN's. The spectrum is of independent electrons on a finer mesh, with the empty bands raised by HSE06's shift. Tauc's line is fitted where α is 30,000 to 200,000 per cm, and no gap is given where it ends well below the cells' lowest transitions. The index is at 633 nm, from ε∞ in a finite field, with that spectrum's dispersion.", "check_against_measurements": {"summary": "Against measurements on dense films and bulk glasses of oxides and oxynitrides, this method's mean error, and its root-mean-square error in a change, were: density 1% low and 5% (45 cases); Young's modulus 18% low and 21% (29 cases); index 1% high and 3% (34 cases); dielectric constant κ 3% low and 37% (76 cases); Tauc gap 13% low and 23% (31 cases, and 1 with no value). Over amorphous materials of all sorts, they were 1% high and 2% for 50 bond lengths, and 1% high and 13% for 53 coordination numbers. No formation energy or thermal conductivity was compared.", "properties": {"density": {"bar": "met", "least_change_taken_as_resolved": "12%"}, "Young's modulus": {"bar": "missed, with an error in a change of 21% (23% among films), against a bar of 11% and 64% for predicting no change", "least_change_taken_as_resolved": "26%"}, "refractive index": {"bar": "missed, with an error in a change of 4.1% among films, against a bar of 3.5% and 19% for predicting no change", "least_change_taken_as_resolved": "7%"}, "dielectric constant κ": {"bar": "missed, with an error in a change of 37% (45% among films), against a bar of 15% and 90% for predicting no change", "least_change_taken_as_resolved": "57%"}, "Tauc gap": {"bar": "missed, with an error in a change of 23%, against a bar of 9% and 39% for predicting no change", "least_change_taken_as_resolved": "26%"}, "mean bond length": {"bar": "missed, with an error in a change of 2.7% among films, against a bar of 2% and 22% for predicting no change", "least_change_taken_as_resolved": "4%"}, "mean coordination number": {"bar": "missed, with an error in a change of 13% (15% among films), against a bar of 10% and 69% for predicting no change", "least_change_taken_as_resolved": "17%"}}}, "known_limit": "In the comparison with measurements, five of nine films with much La or Zr had a calculated κ of 1.6 to 1.8 times the measured one, though two of LaLuO₃ had a third too little. So a rise in κ that comes from adding either may not be real.", "density_g_per_cm3": {"mean": 4.97, "standard_error": 0.066, "cells": 6}, "youngs_modulus_gpa": {"mean": 134.678, "standard_error": 4.366, "cells": 6}, "refractive_index": {"mean": 2.079, "standard_error": 0.016, "cells": 4}, "static_dielectric_constant": {"mean": 20.238, "standard_error": 0.647, "cells": 4}, "tauc_gap_ev": {"mean": 5.205, "standard_error": 0.086, "cells": 4}, "mean_coordination": {"mean": 5.944, "standard_error": 0.056, "cells": 6}, "mean_bond_length_angstrom": {"mean": 2.061, "standard_error": 0.002, "cells": 6}, "formation_energy_ev_per_atom": {"mean": -3.536, "standard_error": 0.006, "cells": 6}, "reuss_lower_bound_on_youngs_modulus_gpa": 123.23, "neighbours": {"Al": {"O": {"number": 4.667, "median_distance_angstrom": 1.816}}, "O": {"Al": {"number": 0.707, "median_distance_angstrom": 1.816}, "Zr": {"number": 2.49, "median_distance_angstrom": 2.131}}, "Zr": {"O": {"number": 6.444, "median_distance_angstrom": 2.131}}}, "spectrum": {"note": "Near and below the gap it includes the defect states that so fast a quench leaves.", "photon_energy_ev": [4.2, 4.7, 5.2, 5.7, 6.2, 6.7, 7.2, 7.7, 8.2], "epsilon_2": [0.0, 0.0, 0.049, 0.413, 1.525, 3.024, 4.144, 4.881, 5.087]}, "notes_on_the_results": {"remarks": ["HSE06's highest filled and lowest empty levels at Γ, which may be a defect's, lie 5.13, 5.19, 4.96, 5.00 eV apart in the cells. It puts the six levels on each side of the gap 1.15 eV further apart, on average, than r²SCAN does.", "Tauc's line is fitted to the cells' mean r²SCAN spectrum of independent electrons, raised by that much, where α is 30,000 to 200,000 cm⁻¹. α first reaches 10,000 cm⁻¹ at 5.35 eV and 100,000 cm⁻¹ at 6.00 eV.", "The cells' own indices are 2.123, 2.053, 2.077, 2.060, and those cells' mean density is 4.973 g/cm³."]}, "run_times": ["melt and quench on the learned potential PET-MAD-S 1.6 (with VASP's single points, to correct its pressure), 6 runs (100 to 103 atoms): 6,011 to 6,488 s each on 4 vCPUs (AMD EPYC).", "r²SCAN+rVV10 relaxation in VASP, 6 runs (100 to 103 atoms): 205 to 713 s each on 16 vCPUs (AMD EPYC, Intel Xeon).", "r²SCAN response to a field in VASP, 4 runs (100 to 103 atoms): 906 to 3,509 s each on 16 vCPUs (AMD EPYC, Intel Xeon).", "r²SCAN+rVV10 force constants in VASP, 4 runs (100 to 103 atoms): 603 to 879 s each on 16 vCPUs (AMD EPYC, Intel Xeon).", "r²SCAN+rVV10 elastic constants in VASP, 6 runs (100 to 103 atoms): 735 to 1,080 s each on 16 vCPUs (AMD EPYC, Intel Xeon).", "HSE06 levels in VASP, 4 runs (100 to 103 atoms): 211 to 281 s each on 16 vCPUs (AMD EPYC, Intel Xeon).", "r²SCAN optical spectrum in VASP, 4 runs (100 to 103 atoms): 717 to 1,150 s each on 16 vCPUs (AMD EPYC)."]}